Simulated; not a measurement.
{"formula": "OsAl", "space_group": "Pm-3m", "property": "surface energy and work function", "of": {"face": "(1 0 0)", "termination": "half a plane of Al, with Os at 1.50 Å beneath it as cut"}, "method": {"name": "r²SCAN on a slab", "program": "dft", "known_error": "In our r²SCAN tests, work functions were 0.2 eV too low on average and up to 0.7 (37 faces of 16 crystals), and five elements' mean surface energies within 21% of measurement; compounds' are untested."}, "notes": ["The surface stress is rough: in our test on one face of a metal, it went from 0.8 to 1.9 N/m with the mesh and the thickness.", "The cut leaves half of one plane on each side, and a face that ends in a whole plane can have very different values.", "The cut breaks 44.5 Os–Al (2.60 Å), 22.3 Al–Al (3.00 Å) and 11.1 Os–Os (3.00 Å) bonds per nm², for the two new faces together.", "The slab is bare and stoichiometric. A learned potential (PET-OMat) chose its cut and starting positions, from which r²SCAN relaxed it. A reconstruction may have been missed, and no other thickness was tried.", "The values leave out spin–orbit coupling."], "structure": {"cell": {"a": 2.997}, "sites": [["Os", "1a", 0, 0, 0], ["Al", "1b", 0.5, 0.5, 0.5]], "relaxed_in": "r²SCAN", "starting_structure": "a calculated one from the Materials Project", "slab": {"atoms": 20, "thickness_A": 15.0, "surface_cell": {"a": 3.0, "b": 5.99, "gamma": 90.0}}}, "values": {"surface_energy_J_per_m2": 2.91, "work_function_eV": 4.1, "tensile_surface_stress_averaged_over_directions_N_per_m": 2.9, "outer_atoms_move_out_from_slab_middle_A": {"Al": -0.34}}, "ground_state": {"method": "r²SCAN", "program": "dft", "energy_above_hull_meV_per_atom": 30, "magnetic_order": "none"}, "notes_on_the_results": {"notes": ["Another cut of this face gives 2.92 J/m², as the mean of its two sides."]}, "run_times": {"this_property": ["The learned potential PET-OMat, first guess at the structure, which DFT may not use (2 atoms): 7 s on 4 vCPUs (Intel Xeon).", "The learned potential PET-OMat, screening and relaxations of candidate slabs, 3 runs (at most 112 atoms): from 27 s (1 face) to 47 s (7 faces) on 16 vCPUs, summing to 1.7 min.", "r²SCAN relaxation in a fixed cell (14 atoms, 117 k-points, cell with vacuum, 5 steps): 13 s on 16 vCPUs (AMD EPYC).", "r²SCAN single point, 4 runs: from 8 s (4 atoms, 3,718 k-points) to 78 s (14 atoms, 247 k-points, cell with vacuum) on 4 vCPUs, summing to 2.7 min.", "r²SCAN relaxation in a fixed cell, 3 runs (cell with vacuum): from 17 s (20 atoms, 91 k-points, 6 steps) to 24 s (20 atoms, 81 k-points, 5 steps) on 16 vCPUs (AMD EPYC), summing to 62 s.", "r²SCAN single point, 3 runs (cell with vacuum): from 19 s (20 atoms, 190 k-points) to 39 s (36 atoms, 104 k-points) on 16 vCPUs (AMD EPYC), summing to 79 s.", "r²SCAN single point (4 atoms, 4,180 k-points): 16 s on 4 vCPUs (AMD EPYC).", "Together these used 81 vCPU-minutes.", "These runs were for 4 cuts of its faces together."]}}